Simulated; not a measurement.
{"formula": "Rb2KAuO2", "space_group": "Pnnm", "property": "Bader charges", "method": {"name": "r²SCAN+rVV10, with Bader's analysis of the density", "program": "our DFT code", "known_error": "In our tests on over 100 crystals, our DFT code's and VASP's mean charges of an element differed by 0.01 e in the median, and by about 0.3 e at most, in perchlorates, where our DFT code's match a calculation with all the electrons."}, "notes": ["A Bader charge is not an oxidation state: in a salt it's usually smaller, and in an alloy it also counts how the atoms share the space.", "Our own script averages the atoms' charges, and gives any maximum of the density on a bond between two like atoms of a non-metal or metalloid to those atoms.", "The values leave out spin–orbit coupling.", "The remaining notes are on the crystal's structure and ground state.", "In our tests on compounds of Rh, Ir, Pd, Pt or Au with oxygen or a halogen, the gap in r²SCAN+rVV10 was typically 30 to 50% narrower than HSE06's, which may itself be too wide.", "With spin–orbit coupling a gap in r²SCAN+rVV10 is usually too narrow, so it needn't be nearer the real one than the gap without."], "values": {"mean_charges_e": {"Rb": 0.78, "K": 0.82, "Au": 0.08, "O": -1.23}, "mean_basin_volumes_Å3": {"Rb": 26.3, "K": 20.8, "Au": 32.8, "O": 16.6}}, "structure": {"cell": {"a": 6.027, "b": 10.958, "c": 4.225}, "sites": [["Rb", "4g", 0.3731, 0.2472, 0], ["K", "2a", 0, 0, 0], ["Au", "2c", 0, 0.5, 0], ["O", "4g", 0.2671, 0.6097, 0]], "relaxed_in": "r²SCAN+rVV10", "starting_structure": "a calculated one, made by putting other elements into a structure from the Materials Project or the Crystallography Open Database and relaxing it with the learned potential PET-OMat"}, "ground_state": {"method": "r²SCAN+rVV10", "program": "our DFT code", "energy_above_hull_meV_per_atom": 36, "magnetic_order": "none"}, "run_times": {"this_property": ["Our DFT code, r²SCAN+rVV10 single point with Bader charges (12 atoms, 140 k-points): 40 s on 4 vCPUs (Intel Xeon)."]}}